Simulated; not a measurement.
{"formula": "SrIr3Cu2", "space_group": "P6/mmm", "property": "Mössbauer parameters", "of": {"nucleus": "193Ir"}, "method": {"name": "r²SCAN", "program": "dft", "known_error": "These runs use the DFT code's usual PAW data, as the ground state did."}, "notes": ["The hyperfine field rests on the calculated magnetic order, leaves out its orbital and dipolar parts, which can be as large, and isn't given as a value. It has hardly been tested at this nucleus, and may be several times off.", "Spin–orbit coupling is left out, which can move the gradients at and beside Ir. In our tests it moved some heavy elements' by next to nothing, and Bi's in Bi₂Se₃ by over half.", "The gradients are those of the magnetic state, whose order, uneven filling of the orbitals or slight distortion can give a site a gradient or an asymmetry that the structure's symmetry forbids.", "The remaining notes are on the crystal's structure and ground state.", "The magnetic orders were compared without spin–orbit coupling, which is strong on Ir, and can change which is lowest."], "caution": "The crystal's structure or ground state is in some doubt; see the notes after the results.", "structure": {"cell": {"a": 5.305, "c": 4.124}, "sites": [["Sr", "1a", 0, 0, 0], ["Ir", "3g", 0.5, 0, 0.5], ["Cu", "2c", "1/3", "2/3", 0]], "relaxed_in": "r²SCAN", "starting_structure": "a calculated one from the Alexandria database"}, "values": {"sites": {"Ir": {"isomer_shift_mm_per_s": 1.12, "quadrupole_splitting_mm_per_s": -3.26, "Vzz_1e21_V_per_m2": -21.0, "asymmetry": 0.22, "Vzz_axis": "at right angles to c", "contact_hyperfine_field_T": null}}}, "ground_state": {"method": "r²SCAN", "program": "dft", "energy_above_hull_meV_per_atom": 64, "magnetic_order": "antiferromagnetic"}, "notes_on_the_results": {"notes": ["The parameters are for atoms at rest. Velocities are for the γ ray of 73 keV. The splitting has the sign of eQVzz, for the ground level's tabulated quadrupole moment Q of +751 mb (Stone, IAEA, INDC(NDS)-0833, 2021).", "At Ir the calculation gives a contact hyperfine field of size 11.5 T.", "By Löwdin's projections in the DFT code, Ir's d orbitals hold 8.03 electrons, and dxy + dx²−y² − (dxz + dyz)/2 − dz² is +0.34, with z along the axis of Vzz. These counts move charge from anions to cations, so they compare only between sites with like neighbours, and to about 0.03 electron. A positive imbalance makes Vzz more positive, but uneven p orbitals, which aren't counted, often outweigh it.", "The isomer shift is against Ir metal, from the density at the nucleus by a straight line that is fitted to the measured shifts of 7 sites. So few sites make the known error itself unsure, and five of them are complex ions, which we calculated in salts of our own choice.", "The remaining notes are on the crystal's structure and ground state.", "DFT often gives a metal weak moments that the real one lacks, so this one's may not be real.", "Spin–orbit coupling takes the ground state's largest spin moment from 0.47 to 0.28 μB."]}, "run_times": {"this_property": ["r²SCAN single point with electric field gradients (12 atoms, 1,152 k-points, spin-polarised): 3.1 min on 4 vCPUs (Intel Xeon).", "r²SCAN single point with electric field gradients on a coarser k-mesh as a check (12 atoms, 600 k-points, spin-polarised): 2.9 min on 4 vCPUs (Intel Xeon).", "r²SCAN single point (12 atoms, 600 k-points, spin-polarised): 25 s on 16 vCPUs (AMD EPYC).", "Together these used 31 vCPU-minutes."]}}